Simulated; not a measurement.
{"formula": "Ca2CeS4", "space_group": "Pbam", "property": "spin–orbit splittings at the band edges", "method": {"name": "r²SCAN with spin–orbit coupling", "program": "dft", "known_error": "In our tests on 11 semiconductors with no atom heavier than tellurium, r²SCAN's split-off energies were typically 5% under the measured ones (in Carrier and Wei, arXiv:cond-mat/0403409), while its gaps are usually too narrow, and its spin splittings have had only one test against measurement (Sakano et al., arXiv:1205.3005)."}, "notes": ["The bands, and so the gap, were made self-consistent with spin–orbit coupling, with no atom moved.", "The crystal has an inversion, which with time reversal keeps every level twofold, so no band's spins are split.", "Coordinates of k are in the reciprocal axes of the conventional cell.", "The remaining notes are on the crystal's structure and ground state.", "r²SCAN leaves the 4f electron of trivalent Ce at the Fermi level, which can make an insulator a metal. A partly filled 4f shell has several states in r²SCAN, and a calculation can end in one that is up to 0.1 eV per atom above the lowest.", "The gap in r²SCAN is typically 20 to 30% too narrow, by our tests."], "caution": "The crystal's structure or ground state is in some doubt; see the notes after the results.", "structure": {"cell": {"a": 7.05, "b": 11.879, "c": 4.114}, "sites": [["Ca", "4g", 0.0847, 0.3159, 0], ["Ce", "2b", 0, 0, 0.5], ["S", "4g", 0.2476, 0.043, 0], ["S", "4h", 0.1371, 0.7892, 0.5]], "relaxed_in": "r²SCAN", "starting_structure": "a calculated one from the Alexandria database"}, "values": {"r²SCAN_gap_without_the_coupling_eV": 1.3, "r²SCAN_gap_with_the_coupling_eV": 1.2, "valence_top_at": "near k = (0.12, 0.23, 0)", "conduction_bottom_at": "near k = (0.33, 0, 0.5)", "valence_spin_splitting_meV": 0, "valence_spin_splitting_coefficient_α_eV_Å": 0, "conduction_spin_splitting_meV": 0, "conduction_spin_splitting_coefficient_α_eV_Å": 0}, "ground_state": {"method": "r²SCAN", "program": "dft", "energy_above_hull_meV_per_atom": 66, "magnetic_order": "none"}, "notes_on_the_results": {"notes": ["Without the coupling, neither edge is a threefold level that lies clear of the other bands, so no split-off energy is given.", "The remaining notes are on the crystal's structure and ground state.", "Its Ce comes out tetravalent, with no moment, which is doubtful in a compound without N, O, F or Cl: in our tests Ce was trivalent in all 30 such compounds that had a gap and a measured structure, though most of their formulas ask for that. So the real crystal, if it exists, may have moments on Ce, and then a narrower gap or none, whatever the method's usual error."]}, "run_times": {"this_property": ["r²SCAN+SOC single point with band energies (14 atoms, 24 k-points, with a search for the band edges over many further k-points): 25 s on 16 vCPUs (Intel Xeon)."]}}